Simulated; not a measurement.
{"formula": "GaN", "space_group": "P6_3mc", "property": "the gap in a hybrid whose exact exchange follows the crystal's screening at every distance", "method": {"name": "a range-separated dielectric-dependent hybrid, starting from the crystal as relaxed in r²SCAN", "program": "dft", "run_in": "DD-RSH-CAM with spin–orbit coupling", "in_general": "DD-RSH-CAM (Chen et al., 2018, Phys. Rev. Materials 2, 073803) has full exact exchange at short range, and at long range a share 1/ε∞, by r²SCAN. Elements beyond Ni bring spin–orbit coupling, except beside some lanthanides. Zero-point motion is omitted. On 37 semiconductors without O or Cu, at measured cells, its mean error was 0.16 eV, and plain HSE06's 0.22. Many oxides' gaps are 0.5 to 1 eV too wide. The DFT code gives the permittivity, the screening and the levels. Our own scripts fit the range, and find the band edges, taking levels between the k-mesh's points from a like hybrid of shorter range."}, "notes": ["The DFT code calculated the crystal as relaxed in r²SCAN, with no atom moved, and made its orbitals self-consistent in the dielectric-dependent hybrid DD-RSH-CAM. Here its share of exact exchange falls from 100% at short range to 18.4% at long range, and the rest is PBE's. The share is half way down when two electrons are 0.34 Å apart."], "structure": {"cell": {"a": 3.183, "c": 5.183}, "sites": [["Ga", "2b", "1/3", "2/3", 0], ["N", "2b", "1/3", "2/3", 0.3769]], "relaxed_in": "r²SCAN", "starting_structure": "a calculated one from the Materials Project"}, "values": {"band_gap_by_DD-RSH-CAM_in_eV": 3.62, "excess_of_the_least_direct_gap_over_the_band_gap_by_DD-RSH-CAM_in_eV": 0, "electronic_permittivity_by_r²SCAN": 5.42, "inverse_range_of_the_screening_in_Å⁻¹": 1.42}, "notes_on_the_results": {"notes": ["The share at long range is the inverse of the electronic permittivity, which by perturbation theory in r²SCAN is 5.42, the mean of the principal values 5.37, 5.37 and 5.53.", "The inverse range, μ = 1.42 Å⁻¹, is fitted to the screening, as calculated at 196 wavevectors in the random-phase approximation on r²SCAN's bands.", "Band gap in DD-RSH-CAM, with spin–orbit coupling: 3.62 eV, direct, at Γ. Without the coupling the band gap is 3.63 eV."]}, "run_times": {"this_calculation": ["r²SCAN DFPT permittivity and Born charges with their ground state (4 atoms, 486 k-points, 600-point k-mesh for the field's response in a reduced basis): 54 s on 4 vCPUs (Intel Xeon).", "RPA@r²SCAN dielectric matrix at one q-point with its ground state (4 atoms, 18 k-points, 408 empty bands, 150 eV screening cutoff): 4 s on 4 vCPUs (Intel Xeon).", "DD-RSH-CAM single point (4 atoms, 245 k-points): 9 s on 16 vCPUs (Intel Xeon).", "r²SCAN+SOC single point with band energies (4 atoms, 144 k-points, with a search for the band edges over many further k-points): 27 s on 4 vCPUs (Intel Xeon).", "DD-RSH-CAM+SOC single point (4 atoms, 245 k-points): 89 s on 16 vCPUs (Intel Xeon).", "Together these used 32 vCPU-minutes."]}}